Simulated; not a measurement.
{"formula": "La3Mg2Pt2AuIn", "space_group": "Amm2", "property": "relaxed structure and formation energy", "method": {"name": "r²SCAN", "program": "dft", "known_error": "On alloys and other crystals with few anions or none in our tests, it missed measured formation enthalpies by 0.05 eV per atom and volumes by 1.5% on average. Its competing phases and elements may have used any of our builds. Put on one zero, their energies agreed within 0.13 meV per atom in nine of ten, but about one magnetic run in fifty ended in another state."}, "notes": ["A learned potential took the relaxation's first steps, and DFT finished it. No distortion of lower symmetry was looked for, except any that an order of spins or orbitals brings, so the crystal may be unstable against one.", "The values with spin–orbit coupling rest on a further run, with no atom moved. All the others leave it out.", "The hull is built from a list of measured and predicted phases of these elements, in the same method. Most of those were relaxed by a learned potential and then loosely by DFT, which in a few left the potential's cell as it was.", "In our tests the cohesive energies of 22 transition metals missed by 0.4 eV per atom on average, and a compound carries its elements' errors in proportion.", "The states at the Fermi level are averaged over about 0.1 eV.", "A label such as La1 counts that element's sites, in the structure's order.", "Our list of phases has no other structure of this formula, so none was compared."], "structure": {"cell": {"a": 4.192, "b": 13.377, "c": 7.757}, "sites": [["La", "2a", 0, 0, 0], ["La", "4d", 0, 0.2079, 0.3626], ["Mg", "4e", 0.5, 0.1214, 0.694], ["Pt", "4e", 0.5, 0.1685, 0.0694], ["Au", "2a", 0, 0, 0.5919], ["In", "2b", 0.5, 0, 0.335]], "relaxed_in": "r²SCAN", "before_relaxation": {"source": "a calculated one from the Open Quantum Materials Database", "space_group": "Amm2", "cell": {"a": 4.179, "b": 13.408, "c": 7.789}, "sites": [["La", "2a", 0, 0, 0], ["La", "4d", 0, 0.2061, 0.3678], ["Mg", "4e", 0.5, 0.1243, 0.7012], ["Pt", "4e", 0.5, 0.1688, 0.0726], ["Au", "2a", 0, 0, 0.5956], ["In", "2b", 0.5, 0, 0.3335]]}}, "values": {"formation_energy_eV_per_atom": -0.935, "energy_above_hull_meV_per_atom": 0, "cohesive_energy_eV_per_atom": 4.53, "band_gap_eV": 0.0, "states_at_fermi_level_per_eV_per_atom": 0.71, "unenhanced_sommerfeld_coefficient_mJ_per_K2_per_mol_of_atoms": 1.68, "density_g_per_cm3": 8.91, "volume_Å3_per_atom": 24.16, "magnetic_order": "none", "formation_energy_with_spin_orbit_eV_per_atom": -0.929, "band_gap_with_spin_orbit_eV": 0.0, "states_at_fermi_level_with_spin_orbit_per_eV_per_atom": 0.71, "dimensions_of_bonding": 3, "is_polar": true, "nearest_neighbours_Å": {"Mg–Au": 2.77, "Au–In": 2.89, "Mg–Pt": 2.97, "La–Pt": 3.11}, "neighbours": {"La1": "4 Pt at 3.12 Å, 1 Au at 3.17 Å, 2 In at 3.34 Å, 4 Mg at 3.56 Å and 4 La (2 at 3.96 and 2 at 4.05 Å)", "La2": "4 Pt (2 at 3.11 and 2 at 3.14 Å), 1 Au at 3.30 Å, 4 Mg (2 at 3.36 and 2 at 3.51 Å), 2 In at 3.49 Å and 4 La (1 at 3.96, 2 at 4.04 and 1 at 4.05 Å)", "Mg": "2 Au at 2.77 Å, 2 Pt at 2.97 and 2.98 Å, 1 In at 3.22 Å, 1 Mg at 3.25 Å and 6 La (2 at 3.36, 2 at 3.51 and 2 at 3.56 Å)", "Pt": "2 Mg at 2.97 and 2.98 Å, 1 In at 3.05 Å and 6 La (2 at 3.11, 2 at 3.12 and 2 at 3.14 Å)", "Au": "4 Mg at 2.77 Å, 2 In at 2.89 Å and 3 La (1 at 3.17 and 2 at 3.30 Å)", "In": "2 Au at 2.89 Å, 2 Pt at 3.05 Å, 2 Mg at 3.22 Å and 6 La (2 at 3.34 and 4 at 3.49 Å)"}, "lowest_mixture_of_other_formulas": [{"formula": "La3Mg2Pt3In", "space_group": "Amm2", "share_of_atoms": 0.667, "formation_energy_eV_per_atom": -1.01, "structure_is_by_analogy": true}, {"formula": "La3Mg2Au3In", "space_group": "Amm2", "share_of_atoms": 0.333, "formation_energy_eV_per_atom": -0.774, "structure_is_by_analogy": true}], "energy_above_that_mixture_meV_per_atom": -3}, "notes_on_the_results": {"notes": ["The formation energy is relative to double hcp La, hcp Mg, fcc Pt, fcc Au and tetragonal In.", "No lower state came from starting with parallel or opposed spins."]}, "run_times": {"relaxation_and_ground_state": ["The learned potential PET-MAD, first guess at the structure, which DFT may not use (9 atoms): 10 s on 4 vCPUs (Intel Xeon).", "r²SCAN single point, 7 runs (9 atoms): from 14 s (144 k-points, light settings) to 39 s (384 k-points) on 4 vCPUs (AMD EPYC), summing to 3.2 min.", "r²SCAN single point, 4 runs (18 atoms, 72 k-points, spin-polarised, light settings): 17 to 23 s each on 16 vCPUs (AMD EPYC), summing to 77 s.", "r²SCAN relaxation (9 atoms, 180 k-points, 5 steps): 14 s on 16 vCPUs (AMD EPYC).", "r²SCAN single point with band energies (9 atoms, 224 k-points, bands at 176 k-points): 25 s on 16 vCPUs (Intel Xeon).", "r²SCAN single point with density of states (9 atoms, 96 k-points, 768-point k-mesh for the density of states): 12 s on 16 vCPUs (AMD EPYC).", "r²SCAN+SOC single point with density of states (9 atoms, 96 k-points, 768-point k-mesh for the density of states): 61 s on 16 vCPUs (Intel Xeon).", "Together these used 64 vCPU-minutes."]}}